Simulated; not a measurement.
{"formula": "Mg2B2O5", "space_group": "P1", "property": "spin–orbit splittings at the band edges", "method": {"name": "r²SCAN with spin–orbit coupling", "program": "dft", "known_error": "In our tests on 11 semiconductors with no atom heavier than tellurium, r²SCAN's split-off energies were typically 5% under the measured ones (in Carrier and Wei, arXiv:cond-mat/0403409), while its gaps are usually too narrow, and its spin splittings have had only one test against measurement (Sakano et al., arXiv:1205.3005)."}, "notes": ["The bands, and so the gap, were made self-consistent with spin–orbit coupling, with no atom moved.", "Coordinates of k are in the reciprocal axes of the conventional cell.", "The remaining notes are on the crystal's structure and ground state.", "The gap in r²SCAN is typically 20 to 30% too narrow, by our tests."], "values": {"r²SCAN_gap_without_the_coupling_eV": 5.38, "r²SCAN_gap_with_the_coupling_eV": 5.38, "valence_top_at": "zone-boundary point k = (0, 0, 0.5)", "conduction_bottom_at": "Γ", "valence_spin_splitting_meV": 0, "valence_spin_splitting_coefficient_α_eV_Å": "under 0.05", "conduction_spin_splitting_meV": 0, "conduction_spin_splitting_coefficient_α_eV_Å": "under 0.05"}, "structure": {"cell": {"a": 3.074, "b": 4.927, "c": 6.359, "alpha": 67.92, "beta": 86.48, "gamma": 87.74}, "sites": [["Mg", "1a", 0, 0, 0], ["Mg", "1a", 0.5034, 0.4881, 0.6033], ["B", "1a", 0.5772, 0.4275, 0.0997], ["B", "1a", 0.9459, 0.0459, 0.4913], ["O", "1a", 0.0179, 0.1818, 0.6368], ["O", "1a", 0.4704, 0.3196, 0.9408], ["O", "1a", 0.512, 0.7033, 0.093], ["O", "1a", 0.7994, 0.2089, 0.2742], ["O", "1a", 1.0007, 0.7581, 0.539]], "relaxed_in": "r²SCAN", "starting_structure": "a calculated one from the Alexandria database"}, "ground_state": {"method": "r²SCAN", "program": "dft", "energy_above_hull_meV_per_atom": 74, "magnetic_order": "none"}, "notes_on_the_results": {"notes": ["Without the coupling, neither edge is a threefold level that lies clear of the other bands, so no split-off energy is given.", "Spins at the valence edge: the band's two branches lie within 1 meV of each other. Near the zone-boundary point k = (0, 0, 0.5) they have no splitting that is linear in k, or one with a coefficient under 0.05 eV Å.", "Spins at the conduction edge: the band's two branches lie within 1 meV of each other. Near Γ they have no splitting that is linear in k, or one with a coefficient under 0.05 eV Å.", "The remaining notes are on the crystal's structure and ground state.", "The crystal lies 74 meV per atom above another structure of this formula, a measured one (COD 2004240) in space group P2_1/c."]}, "run_times": {"this_property": ["r²SCAN+SOC single point with band energies (9 atoms, 112 k-points, with a search for the band edges over many further k-points): 18 s on 16 vCPUs (Intel Xeon)."]}}